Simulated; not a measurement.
{"formula": "Mg2Al2Se5", "space_group": "P-3m1", "property": "self-trapping of a carrier as a small polaron", "of": {"carrier": "electron"}, "method": {"name": "r²SCAN+rVV10 supercell at one k-point, searched from several distortions in PBEsol, with the carrier's self-interaction avoided by taking its energy from an orbital of the distorted, neutral cell and its forces from a run with a twentieth of it, and corrected for the cell's size", "program": "VASP 6.6.1, with our DFT code for the permittivities, and pydefect 0.10.1 for the correction", "known_error": "In 34 cases in oxides and halides, of which only three were free holes, it agreed with measurement on whether a carrier traps itself."}, "notes": ["A starting distortion around a single atom was calculated for Al, and for no other element.", "Only a few of the crystal's bonds and sites were distorted, so a trap elsewhere isn't ruled out.", "The remaining notes are on the crystal's structure and ground state.", "The gap in r²SCAN+rVV10 is typically 20 to 30% too narrow, by our tests."], "values": {"trapping_energy_eV": 0.0}, "structure": {"cell": {"a": 3.873, "c": 16.034}, "sites": [["Mg", "2d", "1/3", "2/3", 0.099], ["Al", "2d", "1/3", "2/3", 0.67], ["Se", "1a", 0, 0, 0], ["Se", "2d", "1/3", "2/3", 0.3956], ["Se", "2d", "1/3", "2/3", 0.8126]], "relaxed_in": "r²SCAN+rVV10", "starting_structure": "a calculated one from the Materials Project"}, "ground_state": {"method": "r²SCAN+rVV10", "program": "our DFT code", "energy_above_hull_meV_per_atom": 17, "magnetic_order": "none"}, "notes_on_the_results": {"notes": ["The supercell has 63 atoms, and its images lie 10.2 Å apart. In that cell, at one mean-value k-point, away from Γ, VASP relaxed two starting distortions with PBEsol, and then with r²SCAN+rVV10 the lowest that stayed localised and the likeliest that didn't. In r²SCAN+rVV10, at that k-point, the undistorted cell's lowest empty orbital is 50% on Al and 46% on Se, counting only what lies within spheres about the atoms, which would miss much of it if it is s-like.", "No self-trapped electron was found. Held on and around one Al (one with 4 Se neighbours), it costs 0.16 eV more than a free electron at the conduction-band bottom, and is on the verge of spreading out. So the trapping energy is given as 0. A large polaron, wider than the cell, isn't ruled out."]}, "run_times": {"this_property": ["Our DFT code, r²SCAN single point, 2 runs (9 atoms): 9 s (72 k-points) and 9 s (225 k-points) on 4 vCPUs (AMD EPYC).", "Our DFT code, r²SCAN single point with band energies, 2 runs (9 atoms, 72 k-points): 9 s (bands at 3 k-points) and 12 s (bands at 55 k-points) on 4 vCPUs (AMD EPYC).", "Our DFT code, r²SCAN DFPT Γ-point phonons, permittivity and Born charges with their ground state (9 atoms, 98 k-points, 300-point k-mesh for the density and further k-points of its own for the field's response): 44 s on 16 vCPUs (AMD EPYC).", "pydefect, finite-size charge corrections, 3 runs: 5 to 8 s each on 4 vCPUs (AMD EPYC), summing to 21 s."]}}